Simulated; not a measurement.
{"formula": "CsRbGd2S4", "space_group": "P-6m2", "property": "magnetic ground state among collinear orders", "method": {"name": "r²SCAN+rVV10", "program": "dft", "known_error": "On compounds whose moments are Gd's in our tests, it told rightly whether a magnet has a net moment or is an antiferromagnet in 74 of 88, and gave a net moment to 14 of the 68 antiferromagnets. Its competing phases and elements may have used any of our builds. Put on one zero, their energies agreed within 0.13 meV per atom in nine of ten, but about one magnetic run in fifty ended in another state."}, "notes": ["The moments are spins alone, and a site's is that within a sphere whose radius is about 0.4 of its atom's shortest bond.", "The gap in r²SCAN+rVV10 is typically 20 to 30% too narrow, by our tests.", "The nearest spins form triangles, whose three spins can't all be opposed. So a non-collinear order, which this search leaves out, may be lower."], "caution": "Some of these results are doubtful; see the notes after them.", "structure": {"cell": {"a": 4.094, "c": 15.633}, "sites": [["Cs", "1a", 0, 0, 0], ["Rb", "1d", "1/3", "2/3", 0.5], ["Gd", "2i", "2/3", "1/3", 0.2566], ["S", "2g", 0, 0, 0.3516], ["S", "2h", "1/3", "2/3", 0.1616]], "relaxed_in": "r²SCAN+rVV10", "starting_structure": "a calculated one from the Open Quantum Materials Database"}, "values": {"magnetic_order": "antiferromagnetic", "kind_of_order_is_decided_in_this_method": true, "net_moment_μB_per_formula_unit": 0.0, "site_moments_μB": {"Gd": [6.97, -6.97]}, "list_of_orders": [{"order": "the ground state's order (spins opposed in 2/3 of the Gd–Gd pairs at 4.09 Å, 2/3 at 7.09 Å, all at 7.61 Å and all at 8.02 Å)", "energy_meV_per_magnetic_atom": -2.1}, {"order": "spins opposed in 2/3 of the Gd–Gd pairs at 4.09 Å, 2/3 at 7.09 Å, none at 7.61 Å and all at 8.02 Å", "energy_meV_per_magnetic_atom": -2.1}, {"order": "spins opposed in 2/3 of the Gd–Gd pairs at 4.09 Å, 2/3 at 7.09 Å, all at 7.61 Å and none at 8.02 Å", "energy_meV_per_magnetic_atom": -2.1}, {"order": "spins opposed in 2/3 of the Gd–Gd pairs at 4.09 Å, 2/3 at 7.09 Å, none at 7.61 Å and none at 8.02 Å", "energy_meV_per_magnetic_atom": -2.1}, {"order": "parallel spins", "energy_meV_per_magnetic_atom": 0}]}, "ground_state": {"method": "r²SCAN+rVV10", "program": "dft", "energy_above_hull_meV_per_atom": 0}, "notes_on_the_results": {"notes": ["By their coarse meshes of k-points, the list's energies can be several meV off.", "Spins are opposed in 2/3 of the Gd–Gd pairs at 4.09 Å. The spins form alternating (102) layers, 3.2 Å apart.", "This is the lowest state found from nine collinear starts. The list's distances and energies, per Gd, are from rougher runs with fewer k-points, on the structure relaxed from parallel spins. With the full k-points, and relaxed only where that promised a gain, this state lies 2.0 meV per Gd below parallel spins. Relaxing this order promised next to no gain, so its structure is the one to which the parallel start relaxed. The list leaves out further states, from −2.0 up."]}}